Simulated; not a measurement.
{"formula": "SiP", "space_group": "Cmc2_1", "property": "relaxed structure and ground state", "method": {"name": "vdW-DF2", "program": "VASP 6.6.1", "in_general": "The crystal is relaxed with density functional theory in VASP, a plane-wave PAW code, using vdW-DF2, a nonlocal van der Waals functional, with spin. DFT starts from a learned potential's guess (PET-MAD or PET-OMat) where that lies near the starting structure, and from the starting structure too where the guess goes far. A few collinear magnetic orders are tried wherever a moment survives, and the relaxation keeps the starting symmetry unless such an order lowers it. All this is at 0 K, for perfectly ordered crystals, without zero-point energy, spin–orbit coupling or a Hubbard U. VASP gives the energies, forces and stresses, and our own optimiser moves the atoms and the cell, with the stress corrected for the finite cutoff."}, "values": {"volume_Å3_per_atom": 22.75, "density_g_per_cm3": 2.16, "formation_energy_eV_per_atom": -0.144, "band_gap_eV": 1.47, "least_direct_gap_eV": 1.56, "magnetic_order": "none"}, "structure": {"cell": {"a": 3.61, "b": 21.134, "c": 14.314}, "sites": [["Si", "4a", 0, 0.0617, 0], ["Si", "4a", 0, 0.1709, 0.0418], ["Si", "4a", 0, 0.2016, 0.611], ["Si", "4a", 0, 0.2049, 0.4449], ["Si", "4a", 0, 0.4341, 0.9309], ["Si", "4a", 0, 0.4374, 0.0972], ["P", "4a", 0, -0.0006, 0.6382], ["P", "4a", 0, 0.113, 0.357], ["P", "4a", 0, 0.232, 0.9039], ["P", "4a", 0, 0.3092, 0.6404], ["P", "4a", 0, 0.3455, 0.1849], ["P", "4a", 0, 0.4584, 0.4014]], "relaxed_in": "vdW-DF2", "starting_structure": "a measured one from the Crystallography Open Database", "before_relaxation": {"space_group": "Cmc2_1", "cell": {"a": 3.526, "b": 20.563, "c": 13.666}, "sites": [["Si", "4a", 0, 0.06, 0], ["Si", "4a", 0, 0.1707, 0.0422], ["Si", "4a", 0, 0.2019, 0.6147], ["Si", "4a", 0, 0.2048, 0.443], ["Si", "4a", 0, 0.4326, 0.9279], ["Si", "4a", 0, 0.4358, 0.0994], ["P", "4a", 0, 0.0003, 0.6423], ["P", "4a", 0, 0.1138, 0.3497], ["P", "4a", 0, 0.231, 0.9001], ["P", "4a", 0, 0.3104, 0.6447], ["P", "4a", 0, 0.3445, 0.1928], ["P", "4a", 0, 0.4588, 0.3975]]}}, "measured": ["Measured at an unlisted temperature: a = 3.526 Å, b = 20.563 Å and c = 13.666 Å (Li et al., CrystEngComm, 2017; COD 7229436). The relaxed volume is 10.2% larger. In the measured cell, the relaxed fractional coordinates put every atom within 0.11 Å of its measured place."], "notes_on_the_results": {"notes": ["Relaxed SiP: space group Cmc2_1, 24 atoms in the primitive cell, 22.75 Å³ per atom, 2.16 g/cm³", "Neighbours: Si1, Si2, Si4 and Si6 have 3 P at 2.31 to 2.36 Å and 1 Si at 2.38 Å [SiP₃, with angles of 102, 110 and 114°]. Si3 and Si5 have 3 P at 2.31 to 2.32 Å and 1 Si at 2.38 Å [SiP₃, with angles of 102 and 110°]. P1, P2, P3, P4, P5 and P6 have 3 Si at 2.31 to 2.36 Å.", "The strongest bonds, judged by their lengths, form layers, and the shortest contact between those is P–P at 3.91 Å.", "Formation energy: −0.144 eV per atom, from Si (space group Fd-3m) and black P (space group Cmce; measured enthalpies usually start from red P or else from white P, which lies higher).", "Magnetism: no moments survive from a start with parallel spins.", "Band gap (vdW-DF2): 1.47 eV, indirect, from a point near k = (0.07, 0.06, 0) to a point near k = (0.34, 0.96, 0). The least direct gap is 1.56 eV, at Γ. Here k is in the reciprocal axes of the conventional cell."]}, "run_times": {"this_calculation": ["VASP, vdW-DF2 single point (24 atoms, 10 k-points, spin-polarised, light settings): 44 s on 32 vCPUs (AMD EPYC).", "The learned potential PET-OMat, finite-difference Hessian to precondition DFT's relaxation, 2 runs (24 atoms): 11 to 12 s each on 4 vCPUs (Intel Xeon).", "VASP, vdW-DF2 relaxation, 2 runs (24 atoms): 2.1 min (81 k-points, 3 steps) and 2.9 min (10 k-points, 6 steps) on 32 vCPUs.", "VASP, vdW-DF2 single point with band energies (24 atoms, 20 k-points, bands at 124 k-points): 4.3 min on 32 vCPUs (Intel Xeon).", "Together these used 5.4 vCPU-hours."]}}